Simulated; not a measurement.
{"formula": "LuCo2Ge2", "space_group": "I4/mmm", "property": "pair of antisites", "of": {"defect": "two of Co, Ge and Lu on each other's sites", "charge": 0}, "method": {"name": "r²SCAN supercell, relaxed in a fixed cell", "program": "dft", "known_error": "It wasn't checked against measurement; in our tests larger cells changed it by up to 0.52 eV, and may change it by more where the two atoms aren't neighbours or leave their sites."}, "caution": "Some of these results are doubtful; see the notes after them.", "structure": {"cell": {"a": 3.892, "c": 9.997}, "sites": [["Lu", "2a", 0, 0, 0], ["Co", "4d", 0, 0.5, 0.25], ["Ge", "4e", 0, 0, 0.3745]], "relaxed_in": "r²SCAN", "starting_structure": "a calculated one from the Materials Project"}, "values": {"energy_to_exchange_two_nearby_atoms_eV": null}, "ground_state": {"method": "r²SCAN", "program": "dft", "energy_above_hull_meV_per_atom": 0, "magnetic_order": "antiferromagnetic"}, "notes_on_the_results": {"notes": ["Those differ slightly, which adds to the error of any difference between the runs, and can by itself fail a check.", "Its energy isn't settled. It changes the moments of atoms over 5.0 Å away by up to 0.5 μB, so the supercell has left the crystal's magnetic state. In a supercell of 80 atoms that repeats every 11.0 Å, the calculation gave 2.36 eV for the exchange of Co–Ge (2.31 Å). The cell's net moment changed by 4.09 μB. A lone swap's energy in this crystal may be very different, so nothing here counts as a value. A learned potential (PET-OMat) gave DFT its first guess.", "The remaining notes are on the crystal's structure and ground state.", "DFT often gives a metal weak moments that the real one lacks, so this one's may not be real."]}, "run_times": {"this_property": ["The learned potential PET-OMat, relaxations of a supercell with an antisite pair, 2 runs (80 atoms): 48 s (1 defect position) and 89 s (3 defect positions) on 16 vCPUs (Intel Xeon).", "r²SCAN relaxation in a fixed cell, 2 runs (80 atoms, 16 k-points, spin-polarised): 2.8 h (6 steps) and 5.4 h (7 steps) on 16 vCPUs.", "r²SCAN single point, 5 runs (spin-polarised): from 19 s (10 atoms, 1,176 k-points) to 25 min (80 atoms, 147 k-points) on 16 vCPUs, summing to 49 min.", "r²SCAN single point (10 atoms, 128 k-points, spin-polarised): 12 s on 4 vCPUs (AMD EPYC).", "r²SCAN single point (80 atoms, 147 k-points, spin-polarised): 47 min on 32 vCPUs (Intel Xeon).", "r²SCAN relaxation in a fixed cell, with its SCF unconverged (80 atoms, 16 k-points, spin-polarised, 1 step): 2.1 h on 16 vCPUs (AMD EPYC).", "r²SCAN relaxation in a fixed cell, out of memory (80 atoms, 16 k-points, spin-polarised): 6 s on 32 vCPUs (AMD EPYC).", "r²SCAN relaxation in a fixed cell, unfinished (80 atoms, 16 k-points, spin-polarised): 13 h on 16 vCPUs (AMD EPYC).", "r²SCAN relaxation in a fixed cell, 3 runs (80 atoms, 16 k-points, spin-polarised): from 3.9 min (4 steps) to 11 min (5 steps) on 16 vCPUs, summing to 20 min.", "Together these used 410 vCPU-hours.", "Its runs, timed or not, include those on the perfect crystal."]}}